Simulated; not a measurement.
{"formula": "B4C", "space_group": "Cm", "property": "the electronic and static permittivities, Born charges and optical vibrations at Γ", "method": {"name": "a repeat of the dielectric response, starting from the crystal as relaxed in r²SCAN", "program": "VASP 6.6.1", "run_in": "r²SCAN", "the_first_calculation_was_run_in": "r²SCAN", "as_run": ["VASP calculated the response to a field from finite fields, and the vibrations at Γ from displacements in r²SCAN, for the crystal as our DFT code relaxed it."], "by_quantity": ["birefringence: r²SCAN, of the electrons alone, at long wavelengths; in size", "refractive index: r²SCAN, of the electrons alone, at long wavelengths"], "the_first_calculation_in_general": "Perturbation theory gives the electronic permittivity and, except in most magnets, the Born charges. Where it can't take the ground state's functional, another stands in. Harmonic vibrations give the ions' part. Against measurements, r²SCAN's electronic permittivity was typically 5% off (HSE06's 2%), at worst 31% high or 66% low, and the top frequency 3%. Across 120 crystals, r²SCAN's static permittivity was typically 4% off below 20, and 21% above. Our DFT code gives the electrons' response and force constants. A repeat uses VASP. Our own scripts take slopes where runs give only forces or Berry phases, impose symmetry and sum rules, find the modes, and apply Gonze and Lee's formulas.", "caveats": ["VASP's response to a field is on a fixed k-mesh, and unlike our DFT code's has no test of its own error.", "Real boron carbide has mostly B₁₁C icosahedra and C–B–C chains, and is rhombohedral because the C takes different places in different icosahedra. In this ordered monoclinic model it always takes the same."]}, "notes": ["VASP calculated the response to a field from finite fields, and the vibrations at Γ from displacements in r²SCAN, for the crystal as our DFT code relaxed it.", "VASP's response to a field is on a fixed k-mesh, and unlike our DFT code's has no test of its own error. We set its finite fields up to 2.5 times as strong as those from which VASP warns of tunnelling."], "structure": {"cell": {"a": 8.753, "b": 5.594, "c": 5.045, "beta": 118.8}, "sites": [["B", "2a", 0, 0, 0], ["B", "2a", 0.1852, 0, 0.6568], ["B", "2a", 0.3834, 0, 0.6312], ["B", "2a", 0.6939, 0, 0.8083], ["B", "4b", 0.0249, 0.1625, 0.324], ["B", "4b", 0.1327, 0.2568, 0.1185], ["B", "4b", 0.2509, 0.2543, 0.5141], ["B", "4b", 0.3566, 0.161, 0.304], ["C", "2a", 0.1965, 0, 0.9944], ["C", "2a", 0.5729, 0, 0.9232], ["C", "2a", 0.8177, 0, 0.701]], "relaxed_in": "r²SCAN", "starting_structure": "a calculated one from the Materials Project"}, "values": {"electronic_permittivity": 6.76, "static_permittivity": 7.8, "refractive_index": 2.599, "birefringence": 0.037, "lowest_optical_vibration_at_Γ_in_cm⁻¹": 396, "highest_vibration_at_Γ_without_the_longitudinal_shift_in_cm⁻¹": 1616, "highest_vibration_at_Γ_with_the_longitudinal_shift_in_cm⁻¹": 1646}, "notes_on_the_results": {"notes": ["Electronic permittivity ε∞, with the ions held: 6.80 along b, and from 6.64 to 6.83 in the plane of a and c, with a mean of 6.76. Well below the gap and above the vibrations, the mean gives a refractive index of 2.599, and the birefringence is 0.037.", "Born charges in e, as means over directions, with their range over an element's sites: B −0.20 to +2.39, C −1.87 to −0.71.", "Static permittivity, with the ions free and the cell held: 8.15 along b, and from 7.22 to 7.96 in the plane of a and c, with a mean of 7.78. Of the 1.02 that the ions add to the mean, 0.23 comes from the vibration at 430 cm⁻¹ (kinetic energy 98% B), 0.23 from that at 396 cm⁻¹ (91% B) and 0.09 from that at 1064 cm⁻¹ (77% B and 23% C). The polar vibrations' mean frequency, weighted by what each adds and taken over inverse squares, is 545 cm⁻¹.", "Optical vibrations at Γ, without the longitudinal shift, run from 396 to 1616 cm⁻¹, and number 42. The lowest one's kinetic energy is 91% B, and the highest one's 64% B and 36% C. With the field that a long polar wave brings, the highest frequency in any direction is 1646 cm⁻¹."]}, "run_times": {"this_calculation": ["VASP, r²SCAN finite-field permittivity and Born charges with their ground state (15 atoms, 5×5×5 k-mesh): 13 min on 16 vCPUs (AMD EPYC).", "VASP, r²SCAN forces in one displaced cell for Γ phonons, 52 runs (15 atoms, 80 k-points): 33 s to 1.7 min each on 16 vCPUs, summing to 48 min.", "Together these used 17 vCPU-hours."]}}